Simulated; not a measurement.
{"title": "On InF₃(01-12), one In atom takes 1 Cl in exchange for the surface's halide", "sort": "ligand exchange", "process": "A model of a step in thermal atomic layer etching. Materials and reagents are varied systematically, so this pair needn't be a known or workable etch.", "surface": "InF₃(01-12). The reacting atom is one of the top In atoms, chosen for its low coordination. It starts with 6 F as neighbours, of which no F is terminal.", "notation": "Each energy is that of its equation's right side less the left, so it's negative where energy is released. What isn't in square brackets is a gas.", "series": [{"series": "On fluorides and fluorinated surfaces, a metal atom takes 1 Cl in exchange for the surface's halide", "what_changes": "the surface", "here": "InF₃(01-12)"}, {"series": "On InF₃(01-12), one In atom takes 1 of an anionic ligand in exchange for the surface's halide", "what_changes": "the ligand", "here": "Cl"}, {"series": "On InF₃(01-12), one In atom takes one Cl after another", "what_changes": "their number", "here": 1}], "method": {"slab": "The slab was cut from the crystal, at r²SCAN+rVV10's lattice, as a stoichiometric and nonpolar one whose ending the learned potential PET-MAD chose. Both its sides were relaxed in r²SCAN+rVV10 before its lowest atoms were held. As it relaxed, the face rebuilt itself, so that its top octahedra share edges in pairs, and none has a terminal F. For this record DFT relaxed all but the 24 held atoms of the slab's 96 (In₂₄F₇₂), in a periodic cell of 11.46 by 11.74 Å at 61° (1.17 nm²) that is 30 Å high.", "dft": "Plane-wave PAW DFT in our DFT code, with a cutoff of 570 eV (around which the plane waves fade out), the Γ point alone, Gaussian smearing of 0.02 eV and a dipole correction. Each gas is one molecule in a box, at the same cutoff. Structures were converged on r²SCAN+rVV10's own forces, to 0.03 eV/Å unless a doubt says otherwise, by our optimiser, in which a learned potential only chooses the next point. Each energy is then a single point with a search for lower electronic states, magnetic ones included. The values in HSE06-D3(BJ), rev-vdW-DF2, RPBE and ωB97M-V are such single points on r²SCAN+rVV10's structures, and not those methods' own minima or saddles. RPBE has no dispersion term, so can put a state that dispersion binds, as it does a large adsorbed molecule, far too high.", "search": "Each changed surface was searched with the potential PET-MAD-S 1.6, learned from r²SCAN without spin, with D3(BJ) added, in 144 to 480 relaxations from random starts, short hot dynamics, ligands placed anew and hops of anions. Only forms in which every ligand is whole and bonded to the reacting atom, and no other metal atom has moved by over 1.6 Å, were counted. Those counts include a deeper search, from new starts and with more moves of anions, for the surface without its In atom and 3 F. The vacancy was also searched without the limit on moves, which found nothing over 0.1 eV below the given form. More starts were then made from these states' forms and their relatives' (with other ligands, or more or fewer, on this slab or a like one), and most were first relaxed and ranked with a second learned potential. Such a start led DFT to the given form of [the surface without its In atom and 3 F]. This record's counts and times leave out that ranking, and the starts that weren't kept. Molecules' shapes and spins were searched with the learned potential OrbMol-v2. DFT relaxed the lowest one or few of each, and its own lowest is given. A lower form may exist.", "crystal": "The bulk crystal is InF₃ in the space group R-3c, relaxed in r²SCAN+rVV10, with a 5×5×5 mesh of k-points."}, "known_errors": ["This sort missed our check against the temperatures at which chlorosilanes and TiCl₄ begin to etch fluoride powders, which tests only an order. Over 17 cases, the energy of an atom's whole removal from one flat face in r²SCAN+rVV10 put 28 of 38 like pairs (74%) in the measured order, where the mark was 75% and chance gives 50%. Those cases rest on seven slabs, and no other ligand or sort of surface was tested.", "A search with twice the effort and another seed led DFT to a form of one of the changed surfaces over 0.1 eV lower in 11 of 46 repeated cases (by up to 1.33 eV). Those repeats were made without any deeper search. On halides, slabs with 1.5 to 2.1 times the atoms changed 12 cases' energies by 0.076 eV on average (2.1% of their mean size), and by at most 0.22. VASP, on the same structures and where it found the same total moments, changed 26 cases' energies by 0.035 eV on average (1.3% of their mean size), and by at most 0.18. A finer k-mesh changed 24 cases' energies by 0.007 eV on average (0.2% of their mean size), and by at most 0.08.", "With two or more ligands on the atom, one search alone can miss a far lower form. ", "Molecules and crystals passed our check of the changes between like cases, against measured or tabulated enthalpies, which include the vibrations that these energies lack. r²SCAN+rVV10's mean errors, with their shares of the enthalpies' mean size, were 0.17 eV (5%) for 19 sublimations of halides, 0.10 eV (9%) for 13 gaseous dimers and adducts, 0.31 eV (33%) for 9 gas reactions that each exchange two to four F for Cl (half of it from InF₃ alone) and 0.33 eV (35%) for 4 reactions that form gaseous acetylacetonates. In the first two groups its values mostly lie above the enthalpies. On r²SCAN+rVV10's structures the four shares were 4, 8, 50 and 52% in HSE06-D3(BJ); 11, 10, 39 and 46% in rev-vdW-DF2; 43, 42, 41 and 53% in RPBE; 4, 5, 35 and 24% in ωB97M-V.", "Energies are electronic ones, extrapolated to no smearing, with no zero-point, thermal or entropy terms and no spin–orbit coupling. They hold for this slab and coverage, and the slab's size wasn't varied for this case.", "These are differences between minima. No barrier was calculated, nor any decomposition of the ligands, and each gas is the one written molecule, though some would condense or form larger ones."], "values": [{"quantity": "energy to take up the last ligand from its acid", "definition": "[the starting surface] + HCl → [the surface with 1 Cl on its In atom and 1 F fewer] + HF", "eV": {"r²SCAN+rVV10": -0.31, "HSE06-D3(BJ)": -0.44, "rev-vdW-DF2": -0.35, "RPBE": -0.21, "ωB97M-V": -0.33}, "agreement": "The 4 methods with dispersion agree on the sign, and span 0.13 eV, or 42% of r²SCAN+rVV10's value. RPBE, without dispersion, has the same sign as r²SCAN+rVV10."}, {"quantity": "energy for the atom to leave with its ligands", "definition": "[the surface with 1 Cl on its In atom and 1 F fewer] → [the surface without its In atom and 3 F] + InF₂Cl", "eV": {"r²SCAN+rVV10": 4.52, "HSE06-D3(BJ)": 4.13, "rev-vdW-DF2": 3.57, "RPBE": 2.11, "ωB97M-V": 4.34}, "agreement": "The 4 methods with dispersion agree on the sign, and span 0.95 eV, or 21% of r²SCAN+rVV10's value. RPBE, without dispersion, has the same sign as r²SCAN+rVV10."}, {"quantity": "energy for the atom to leave as its plain halide", "definition": "[the starting surface] → [the surface without its In atom and 3 F] + InF₃", "eV": {"r²SCAN+rVV10": 4.86, "HSE06-D3(BJ)": 4.41, "rev-vdW-DF2": 3.85, "RPBE": 2.49, "ωB97M-V": 4.68}, "agreement": "The 4 methods with dispersion agree on the sign, and span 1.01 eV, or 21% of r²SCAN+rVV10's value. RPBE, without dispersion, has the same sign as r²SCAN+rVV10."}, {"quantity": "energy of the whole removal from this site", "definition": "[the starting surface] + HCl → [the surface without its In atom and 3 F] + InF₂Cl + HF", "eV": {"r²SCAN+rVV10": 4.21, "HSE06-D3(BJ)": 3.68, "rev-vdW-DF2": 3.22, "RPBE": 1.9, "ωB97M-V": 4.0}, "agreement": "The 4 methods with dispersion agree on the sign, and span 0.99 eV, or 24% of r²SCAN+rVV10's value. RPBE, without dispersion, has the same sign as r²SCAN+rVV10."}, {"quantity": "energy of the whole removal from the bulk crystal", "definition": "[one In atom's share of the bulk crystal] + HCl → InF₂Cl + HF", "eV": {"r²SCAN+rVV10": 3.02, "HSE06-D3(BJ)": 2.6, "rev-vdW-DF2": 2.31, "RPBE": 1.35, "ωB97M-V": 2.84}, "agreement": "The 4 methods with dispersion agree on the sign, and span 0.71 eV, or 24% of r²SCAN+rVV10's value. RPBE, without dispersion, has the same sign as r²SCAN+rVV10."}, {"quantity": "dimerisation energy of the product", "definition": "2 InF₂Cl → (InF₂Cl)₂", "eV": {"r²SCAN+rVV10": -2.18, "HSE06-D3(BJ)": -1.98, "rev-vdW-DF2": -1.8, "RPBE": -1.44, "ωB97M-V": -2.1}, "agreement": "The 4 methods with dispersion agree on the sign, and span 0.38 eV, or 17% of r²SCAN+rVV10's value. RPBE, without dispersion, has the same sign as r²SCAN+rVV10."}, {"quantity": "energy to take up the last ligand from another reagent", "definition": "[the starting surface] + SiCl₄ → [the surface with 1 Cl on its In atom and 1 F fewer] + SiFCl₃", "eV": {"r²SCAN+rVV10": -0.86, "HSE06-D3(BJ)": -0.88, "rev-vdW-DF2": -0.83, "RPBE": -0.68, "ωB97M-V": -0.85}, "agreement": "The 4 methods with dispersion agree on the sign, and span 0.05 eV, or 6% of r²SCAN+rVV10's value. RPBE, without dispersion, has the same sign as r²SCAN+rVV10."}, {"quantity": "energy of the whole removal from this site by that reagent", "definition": "[the starting surface] + SiCl₄ → [the surface without its In atom and 3 F] + InF₂Cl + SiFCl₃", "eV": {"r²SCAN+rVV10": 3.67, "HSE06-D3(BJ)": 3.25, "rev-vdW-DF2": 2.75, "RPBE": 1.43, "ωB97M-V": 3.48}, "agreement": "The 4 methods with dispersion agree on the sign, and span 0.92 eV, or 25% of r²SCAN+rVV10's value. RPBE, without dispersion, has the same sign as r²SCAN+rVV10."}], "states": {"about": "All of these are r²SCAN+rVV10's, unless a key names another method. An atom's number is its place in the cell, and a bonded neighbour is any atom within about 1.3 times the sum of the covalent radii. A slab's gap and edges are those of the whole thin slab at its k-points, surface states and underside included, so they aren't the material's own. Where a molecule has no bound empty level, its LUMO is a state of its box. The dipole is the whole cell's, and is positive where its positive end is on top. Numbers differ from state to state. Positions are those of the reacting atom, its ligands and their bonded neighbours, or of the atoms around a vacancy, with the vacuum along +z.", "each": [{"state": "the starting surface", "formula": "In₂₄F₇₂", "bonded_neighbours_Å": {"In22": "F41 2.08, F42 2.08, F74 2.09, F86 2.09, F88 2.10, F91 2.13"}, "bonds_that_tie_it_to_the_surface_Å": {"In22": [2.08, 2.08, 2.09, 2.09, 2.1, 2.13]}, "bader_charges_e": {"In22": 2.23}, "gap_eV": {"r²SCAN+rVV10": 4.75, "HSE06-D3(BJ)": 6.19}, "band_edges_from_the_vacuum_eV": {"r²SCAN+rVV10": {"highest_filled": -9.62, "lowest_empty": -4.87}, "HSE06-D3(BJ)": {"highest_filled": -10.73, "lowest_empty": -4.55}}, "dipole_e_Å": -0.01, "positions_Å": "In22 2.01 -0.08 14.93; F41 0.46 1.10 15.64; F42 1.37 0.62 13.08; F74 3.32 1.38 15.64; F86 3.42 -1.03 13.72; F88 0.45 -1.48 14.90; F91 3.22 -1.28 16.20"}, {"state": "the surface with 1 Cl on its In atom and 1 F fewer", "formula": "In₂₄ClF₇₁", "other_starts_relaxed_by_dft_lie_higher_by_eV": [0.29, 0.46], "bonded_neighbours_Å": {"In22": "F41 2.07, F42 2.08, F86 2.08, F74 2.10, F88 2.10, Cl96 2.55"}, "bonds_that_tie_it_to_the_surface_Å": {"In22": [2.07, 2.08, 2.08, 2.1, 2.1]}, "ligands'_bonds_to_metal_atoms_Å": ["Cl: Cl96–In22 2.55, Cl96–In24 2.53"], "rise_from_its_starting_place_Å": 0.06, "bader_charges_e": {"In22": 2.16, "Cl96": -0.57}, "gap_eV": {"r²SCAN+rVV10": 3.78, "HSE06-D3(BJ)": 4.82}, "band_edges_from_the_vacuum_eV": {"r²SCAN+rVV10": {"highest_filled": -8.6, "lowest_empty": -4.82}, "HSE06-D3(BJ)": {"highest_filled": -9.32, "lowest_empty": -4.49}}, "dipole_e_Å": 0.01, "positions_Å": "In22 1.95 -0.06 14.99; In24 4.40 -2.54 14.92; F41 0.36 1.08 15.67; F42 1.38 0.62 13.11; F74 3.22 1.51 15.57; F86 3.41 -1.04 13.87; F88 0.43 -1.49 14.90; Cl96 3.31 -1.23 16.80"}, {"state": "HCl", "formula": "HCl", "bonded_neighbours_Å": {"H1": "Cl2 1.28"}, "bader_charges_e": {"H1": 0.29, "Cl2": -0.29}}, {"state": "HF", "formula": "HF", "bonded_neighbours_Å": {"H1": "F2 0.92"}, "bader_charges_e": {"H1": 0.72, "F2": -0.72}}, {"state": "the surface without its In atom and 3 F", "formula": "In₂₃F₆₉", "other_starts_relaxed_by_dft_lie_higher_by_eV": [0.22, 0.49, 0.71, 0.75], "bonded_neighbours_Å": {"F41": "In21 2.05, In8 2.10", "In21": "F40 1.93, F34 2.05, F41 2.05, F81 2.09, F69 2.09", "F40": "In21 1.93", "F84": "In9 2.07, In23 2.17", "F72": "In20 2.10, In17 2.14", "In23": "F59 2.07, F75 2.09, F68 2.10, F87 2.10, F74 2.15, F84 2.17", "F87": "In23 2.10, In9 2.14", "In9": "F84 2.07, F77 2.09, F82 2.10, F88 2.10, F43 2.10, F87 2.14"}, "gap_eV": {"r²SCAN+rVV10": 3.93, "HSE06-D3(BJ)": 5.39}, "dipole_e_Å": -0.36, "positions_Å": "In9 -5.19 -0.58 14.92; In21 -0.12 1.24 14.42; In23 -7.16 -3.26 14.96; F40 -0.06 1.31 16.34; F41 1.30 0.51 13.12; F72 3.00 3.24 15.85; F84 -6.94 -1.30 14.07; F87 -6.02 -2.05 16.24"}, {"state": "InF₂Cl", "formula": "InClF₂", "bonded_neighbours_Å": {"In1": "F2 1.93, F3 1.93, Cl4 2.28"}, "bader_charges_e": {"In1": 1.9, "F2": -0.69, "F3": -0.69, "Cl4": -0.52}, "homo_lumo_gap_eV": {"r²SCAN+rVV10": 4.89, "HSE06-D3(BJ)": 5.88}, "positions_Å": "In1 8.18 8.39 8.23; F2 8.56 9.70 9.58; F3 8.50 8.99 6.42; Cl4 7.43 6.29 8.72"}, {"state": "InF₃", "formula": "InF₃", "bonded_neighbours_Å": {"In1": "F4 1.92, F3 1.92, F2 1.92"}, "bader_charges_e": {"In1": 2.05, "F4": -0.68}}, {"state": "(InF₂Cl)₂", "formula": "In₂Cl₂F₄", "bonded_neighbours_Å": {"In1": "F3 1.92, F2 2.10, F7 2.10, Cl4 2.28", "In5": "F6 1.92, F2 2.10, F7 2.10, Cl8 2.28"}, "bader_charges_e": {"In1": 1.95, "In5": 1.95, "F7": -0.74, "Cl8": -0.52}}, {"state": "SiCl₄", "formula": "SiCl₄", "bonded_neighbours_Å": {"Si1": "Cl3 2.02, Cl2 2.02, Cl5 2.02, Cl4 2.02"}, "bader_charges_e": {"Si1": 3.03, "Cl5": -0.76}}, {"state": "SiFCl₃", "formula": "SiCl₃F", "bonded_neighbours_Å": {"Si1": "F2 1.57, Cl3 2.01, Cl4 2.01, Cl5 2.01"}, "bader_charges_e": {"Si1": 3.14, "F2": -0.86, "Cl5": -0.76}}]}, "run_times": ["r²SCAN+rVV10 relaxation in our DFT code, with the learned potential PET-MAD choosing the steps, 14 runs (92 to 96 atoms): 25 to 75 s each on 16 vCPUs (AMD EPYC, AMD EPYC 9755).", "r²SCAN+rVV10 single point in our DFT code, with a search for lower electronic states, 14 runs (92 to 96 atoms): 34 to 104 s each on 16 vCPUs (AMD EPYC, AMD EPYC 9755).", "search for low forms with the learned potential PET-MAD and D3(BJ), 5 runs (92 to 96 atoms): 831 to 2,732 s each on 16 vCPUs (AMD EPYC).", "search for low forms with the learned potential PET-MAD and D3(BJ) (96 atoms): 1,426 s on 32 vCPUs (AMD EPYC).", "rev-vdW-DF2 single point in our DFT code, with a search for lower electronic states, 4 runs (92 to 96 atoms): 29 to 76 s each on 16 vCPUs (AMD EPYC, AMD EPYC 9755).", "RPBE single point in our DFT code, with a search for lower electronic states, 4 runs (92 to 96 atoms): 19 to 54 s each on 16 vCPUs (AMD EPYC, AMD EPYC 9755).", "HSE06-D3(BJ) single point in our DFT code, with a search for lower electronic states, 3 runs (92 to 96 atoms): 15 s each on one H200.", "ωB97M-V single point in our DFT code, with a search for lower electronic states, 2 runs (92 to 96 atoms): 20 to 52 s each on one H200.", "ωB97M-V single point in our DFT code, with a search for lower electronic states, 2 runs (92 to 96 atoms): 24 to 25 s each on one H100.", "search for a molecule's low forms with the learned potential OrbMol-v2, 7 runs (2 to 7 atoms): 9 to 27 s each on 8 vCPUs (AMD EPYC).", "r²SCAN+rVV10 relaxation of a molecule in our DFT code, with the learned potential OrbMol-v2 choosing the steps, 7 runs (2 to 8 atoms): 12 to 20 s each on 16 vCPUs (AMD EPYC).", "r²SCAN+rVV10 single point of a molecule in our DFT code, with a search for lower electronic states, 6 runs (2 to 5 atoms): 31 to 37 s each on 8 vCPUs (AMD EPYC).", "rev-vdW-DF2 single point of a molecule in our DFT code, with a search for lower electronic states, 6 runs (2 to 5 atoms): 18 to 26 s each on 8 vCPUs (AMD EPYC).", "RPBE single point of a molecule in our DFT code, with a search for lower electronic states, 6 runs (2 to 5 atoms): 9 to 12 s each on 8 vCPUs (AMD EPYC).", "HSE06-D3(BJ) single point of a molecule in our DFT code, with a search for lower electronic states, 6 runs (2 to 5 atoms): 17 to 30 s each on 8 vCPUs (AMD EPYC).", "ωB97M-V single point of a molecule in our DFT code, with a search for lower electronic states, 6 runs (2 to 5 atoms): 58 to 99 s each on 8 vCPUs (AMD EPYC).", "HSE06-D3(BJ) single point in our DFT code, with a search for lower electronic states (92 atoms): 12 s on one H100.", "r²SCAN+rVV10 single point of a molecule in our DFT code, with a search for lower electronic states (8 atoms): 25 s on 16 vCPUs (AMD EPYC).", "rev-vdW-DF2 single point of a molecule in our DFT code, with a search for lower electronic states (8 atoms): 18 s on 16 vCPUs (AMD EPYC).", "RPBE single point of a molecule in our DFT code, with a search for lower electronic states (8 atoms): 10 s on 16 vCPUs (AMD EPYC).", "HSE06-D3(BJ) single point of a molecule in our DFT code, with a search for lower electronic states (8 atoms): 11 s on one H100.", "ωB97M-V single point of a molecule in our DFT code, with a search for lower electronic states (8 atoms): 17 s on one H200.", "r²SCAN+rVV10 single point of the bulk crystal in our DFT code, with a search for lower electronic states (8 atoms): 4 s on 16 vCPUs (AMD EPYC).", "rev-vdW-DF2 single point of the bulk crystal in our DFT code, with a search for lower electronic states (8 atoms): 5 s on 16 vCPUs (AMD EPYC).", "RPBE single point of the bulk crystal in our DFT code, with a search for lower electronic states (8 atoms): 4 s on 16 vCPUs (AMD EPYC).", "HSE06-D3(BJ) single point of the bulk crystal in our DFT code, with a search for lower electronic states (8 atoms): 83 s on 16 vCPUs (AMD EPYC).", "ωB97M-V single point of the bulk crystal in our DFT code, with a search for lower electronic states (8 atoms): 22 s on one H200."]}